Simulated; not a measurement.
{"formula": "C14H10Cl2N2", "space_group": "P2_1/c", "property": "effective masses", "method": {"name": "r²SCAN+rVV10 without spin–orbit coupling or phonons, as the bare bands' conductivity masses, averaged over each edge's carriers at 300 K", "program": "The DFT code and BoltzTraP2 26.3.1"}, "notes": ["A carrier's mass is the harmonic mean over directions.", "The distance to the next band is the least at one k-point, among the states within 0.1 eV of the edge.", "A density-of-states mass gives the effective density of states at 300 K, and can lie under the conductivity mass where a band isn't parabolic.", "Values are capped at 50 mₑ. A heavier mass is only rough, and the interpolation's noise can make it far too light.", "Coordinates of k are in the reciprocal axes of the conventional cell.", "The remaining notes are on the crystal's structure and ground state.", "In a crystal of molecules, the gap in r²SCAN+rVV10 was typically 35 to 45% narrower than by G₀W₀ in our tests."], "caution": "Some of these results are doubtful; see the notes after them.", "structure": {"cell": {"a": 3.797, "b": 6.941, "c": 22.546, "beta": 92.04}, "sites": [["C", "4e", 0.0201, 0.1208, 0.4357], ["C", "4e", 0.0082, 0.6742, 0.6537], ["C", "4e", 0.0799, 0.701, 0.5938], ["C", "4e", 0.1025, 0.5044, 0.6825], ["C", "4e", 0.2436, 0.5522, 0.5632], ["C", "4e", 0.2688, 0.1389, 0.1509], ["C", "4e", 0.3385, 0.1183, 0.0911], ["H", "4e", 0.0461, 0.4832, 0.7287], ["H", "4e", 0.1252, 0.2135, 0.3223], ["H", "4e", 0.1667, 0.014, 0.4109], ["H", "4e", 0.2914, 0.5736, 0.5166], ["H", "4e", 0.4667, 0.2324, 0.0671], ["N", "4e", 0.061, 0.588, 0.0102], ["Cl", "4e", 0.3979, 0.1509, 0.6876]], "relaxed_in": "r²SCAN+rVV10", "starting_structure": "a measured one from the Crystallography Open Database"}, "values": {"electron_mass_mₑ": 6.7, "electron_masses_by_direction_mₑ": {"along b": 3.7, "along a": 5.8, "normal to the ab plane": "over 50"}, "electron_density_of_states_mass_mₑ": 6.6, "effective_density_of_conduction_states_at_300_K_per_cm3": 4.2e+20, "conduction_bottom_at": "zone-boundary point k = (0.5, 0.5, −0.5)", "distance_to_the_next_conduction_band_eV": 0.0, "hole_mass_mₑ": 7.6, "hole_masses_by_direction_mₑ": {"at 3° from the normal to the bc plane": 3.5, "along b": 18, "at 3° from c": 20}, "hole_density_of_states_mass_mₑ": 5.8, "effective_density_of_valence_states_at_300_K_per_cm3": 3.5e+20, "valence_top_at": "Γ", "distance_to_the_next_valence_band_eV": 0.0}, "ground_state": {"method": "r²SCAN+rVV10", "program": "dft", "energy_above_hull_meV_per_atom": 350, "magnetic_order": "none"}, "notes_on_the_results": {"notes": ["Electrons, whose edge lies at the zone-boundary point k = (0.5, 0.5, −0.5): 3.68 mₑ along b, 5.77 along a and 190 normal to the ab plane, with a harmonic mean of 6.67. Their density-of-states mass, with all bands and valleys, is 6.55 mₑ. Two bands meet at the edge, to within 5 meV.", "HSE06 puts the conduction bottom at zone-boundary point k = (0.5, 0.5, 0), so the electrons' masses may differ from these.", "The remaining notes are on the crystal's structure and ground state.", "Its volume ends 5% smaller than in the measured structure from which it began. The calculation leaves out thermal and zero-point expansion."], "on_the_method": {"known_error": "We have no test on crystals of molecules or on bands as narrow as its electrons' and holes', whose masses depend strongly on the functional, and whose real carriers often hop as small polarons."}}, "run_times": {"this_property": ["r²SCAN+rVV10 single point with band energies, 5 runs (56 atoms, 18 k-points): from 9 s (bands at 1 k-point) to 49 s (bands at 320 k-points) on 16 vCPUs (AMD EPYC), summing to 2.5 min.", "BoltzTraP2, band interpolation and Boltzmann transport (56 atoms, 6 bands, 208 irreducible k-points): 4 s on 4 vCPUs (AMD EPYC).", "Together these used 40 vCPU-minutes."]}}